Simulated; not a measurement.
{"formula": "EuIr4In2Ge4", "space_group": "I-42m", "property": "magnetic ordering temperature, exchange couplings and magnons", "method": {"name": "r²SCAN+U (U = 5.4 eV on Eu) linear response, with a classical Monte Carlo", "program": "The DFT code and UppASD 6.0.2", "known_error": "It gave 0.5 to 2.9 times the measured one, and came within a quarter for none."}, "notes": ["The spins are turned slightly, with all the electrons free to relax, and the energy is mapped on E = −Σ J e·e over pairs of unit vectors, so a positive J favours parallel spins.", "The magnons are from linear spin-wave theory without anisotropy.", "The Curie–Weiss temperature is much rougher than an ordering temperature, and can have the wrong sign where couplings compete.", "A coupling's neighbours are the number of such pairs that an atom of its first site has, on average.", "With the same couplings, quantum spins S would have mean-field and Curie–Weiss temperatures (S + 1)/S times as large as these classical ones.", "The model leaves out the spins' dipolar energy, which matters where they order at a few kelvin.", "With a U the couplings and magnons may still be too strong. Classical spins order too low, which can hide that in the temperature.", "The values leave out spin–orbit coupling.", "The remaining notes are on the crystal's structure and ground state.", "r²SCAN puts Eu's filled 4f levels too high, which narrows the gap of a compound of divalent Eu or closes it, and its volume can be 5% too small.", "In an intermetallic compound, boride, carbide or silicide of a transition metal, the gap in r²SCAN can be too wide as well as too narrow.", "r²SCAN can choose the wrong magnetic order, or give one to a crystal that really has none."], "caution": "Some of these results are doubtful; see the notes after them.", "structure": {"cell": {"a": 6.941, "c": 8.714}, "sites": [["Eu", "2a", 0, 0, 0], ["Ir", "8i", 0.1592, 0.1592, 0.3978], ["In", "4c", 0, 0.5, 0], ["Ge", "8i", 0.1817, 0.1817, 0.694]], "relaxed_in": "r²SCAN", "starting_structure": "a calculated one from the Materials Project"}, "values": {"neel_temperature_K": 3.3, "mean_field_temperature_K": 5.2, "curie_weiss_temperature_K": -11, "model_keeps_the_order": true, "magnon_bandwidth_meV": 0.45, "fastest_magnon_speed_km_per_s": 0.24, "mean_spins_with_what_they_induce_μB": {"Eu": 7.0}, "chief_couplings": [{"pair": "Eu–Eu", "distance_Å": 6.56, "neighbours": 8, "spins": "opposed", "J_meV": -0.27}, {"pair": "Eu–Eu", "distance_Å": 6.94, "neighbours": 4, "spins": "parallel", "J_meV": -0.07}, {"pair": "Eu–Eu", "distance_Å": 8.71, "neighbours": 2, "spins": "parallel", "J_meV": -0.19}, {"pair": "Eu–Eu", "distance_Å": 9.82, "neighbours": 4, "spins": "parallel", "J_meV": -0.07}]}, "ground_state": {"method": "r²SCAN", "program": "dft", "energy_above_hull_meV_per_atom": 0, "magnetic_order": "antiferromagnetic"}, "notes_on_the_results": {"notes": ["Europium's couplings are weak, so they can be sensitive to the PAW data, to the U, and to the orbitals on which that acts, which here are orthogonalised pseudo-atomic ones.", "In this calculation it is an insulator, with a gap of 0.13 eV. That is judged on a k-mesh, between whose points so narrow a gap may close.", "All of one atom's couplings add up to: Eu +1.34 meV. In such a sum each counts as positive where it favours this order. The model fades them out between 7 and 14 Å, and each sum is of the faded ones, though the chief couplings are given whole. In the model, parallel spins lie 2.1 meV per spin above this order, with the structure held.", "In the model this order is stable against every small turn, so no spiral, canting or other order lies lower.", "Couplings that oppose this order cancel 37% of those that favour it. The Monte Carlo's figure is sensitive to errors in that share.", "The response is on a k-mesh of 64 points, with a smearing of 0.05 eV. The DFT code warned that this smearing is too wide for a gap on that mesh, so the couplings may be far from those at 0 K. The DFT code warned that this mesh is coarse for partly filled bands, so the couplings may be far off."]}, "run_times": {"this_property": ["r²SCAN+U single point (22 atoms, 36 k-points, spin-polarised, light settings): 29 s on 4 vCPUs (AMD EPYC).", "r²SCAN+U single point with exchange couplings (22 atoms, 64 k-points, spin-polarised): 19 min on 16 vCPUs (Intel Xeon).", "UppASD, classical Heisenberg Monte Carlo temperature scan with the model's ground state and spin waves (2 spins and 62 couplings per cell, supercells of some thousands of spins): 89 s on 2 vCPUs (AMD EPYC).", "Together these used 5.2 vCPU-hours."]}}